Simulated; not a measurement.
{"formula": "ReTe2", "space_group": "P-1", "property": "electric field gradients and quadrupole couplings", "method": {"name": "r²SCAN+rVV10", "program": "dft", "known_error": "In our tests on 74 crystals, 83 quadrupole couplings of various elements lay typically 10% from the measured ones, and within 25% four times in five, though small ones can be far off."}, "notes": ["The gradients are for atoms at rest. Vzz is the tensor's principal value of largest size. A coupling is the size of eQVzz/h, for the isotope's tabulated quadrupole moment Q (Stone, IAEA, INDC(NDS)-0833, 2021). A site's number counts its element's sites in the structure's order. The gradients are calculated with harder PAW data than usual, which can change the gradients at elements other than Re by about a tenth.", "Spin–orbit coupling is left out, which can move the gradients at and beside Re and Te. In our tests it moved some heavy elements' by next to nothing, and Bi's in Bi₂Se₃ by over half.", "The remaining notes are on the crystal's structure and ground state.", "Without spin–orbit coupling, a narrow gap in r²SCAN+rVV10 of a compound of Sb, Te, Hg or Tl can be too wide as well as too narrow."], "caution": "Some of these results are doubtful; see the notes after them.", "structure": {"cell": {"a": 7.047, "b": 7.173, "c": 7.476, "alpha": 71.29, "beta": 76.75, "gamma": 60.98}, "sites": [["Re", "2i", 0.0109, 0.2981, 0.0035], ["Re", "2i", 0.4241, 0.3204, 0.0112], ["Te", "2i", 0.1128, 0.359, 0.2929], ["Te", "2i", 0.1659, 0.85, 0.185], ["Te", "2i", 0.3411, 0.6799, 0.7449], ["Te", "2i", 0.3784, 0.1228, 0.7865]], "relaxed_in": "r²SCAN+rVV10", "starting_structure": "a calculated one from the Materials Project"}, "values": {"sites": {"Re1": {"Vzz_1e21_V_per_m2": -8.67, "asymmetry": 0.77, "Vzz_axis": "towards a neighbouring Re", "isotope": "187Re", "quadrupole_coupling_size_MHz": 407, "highest_NQR_line_MHz": 112}, "Re2": {"Vzz_1e21_V_per_m2": -5.65, "asymmetry": 0.84, "Vzz_axis": "at 53° to its shortest bond (to Te)", "isotope": "187Re", "quadrupole_coupling_size_MHz": 265, "highest_NQR_line_MHz": 72.0}, "Te1": {"Vzz_1e21_V_per_m2": -16.7, "asymmetry": 0.15}, "Te2": {"Vzz_1e21_V_per_m2": -25.7, "asymmetry": 0.22}, "Te3": {"Vzz_1e21_V_per_m2": -24.8, "asymmetry": 0.37}, "Te4": {"Vzz_1e21_V_per_m2": -24.2, "asymmetry": 0.67}}}, "ground_state": {"method": "r²SCAN+rVV10", "program": "dft", "energy_above_hull_meV_per_atom": 60, "magnetic_order": "none"}, "notes_on_the_results": {"notes": ["By Löwdin's projections, Re1's d orbitals hold 6.16 electrons, and dxy + dx²−y² − (dxz + dyz)/2 − dz² is −0.02, with z along the axis of Vzz; Re2's d orbitals hold 6.18 electrons, and dxy + dx²−y² − (dxz + dyz)/2 − dz² is −0.03, with z along the axis of Vzz. These counts move charge from anions to cations, so they compare only between sites with like neighbours, and to about 0.03 electron. A positive imbalance makes Vzz more positive, but uneven p orbitals, which aren't counted, often outweigh it.", "Where the asymmetry is near 1, Vzz's sign and axis say little."]}, "run_times": {"this_property": ["r²SCAN+rVV10 single point with electric field gradients (12 atoms, 140 k-points, 800 eV cutoff): 44 s on 16 vCPUs (AMD EPYC).", "r²SCAN+rVV10 single point (12 atoms, 140 k-points): 27 s on 16 vCPUs (AMD EPYC).", "Together these used 19 vCPU-minutes."]}}